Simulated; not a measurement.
{"formula": "CuNi4S8", "space_group": "F-43m", "property": "relaxed structure and formation energy", "method": {"name": "r²SCAN", "program": "dft", "known_error": "On magnetic metals in our tests, it missed measured formation enthalpies by 0.08 eV per atom and volumes by 2% on average. Its competing phases and elements may have used any of our builds. Put on one zero, their energies agreed within 0.13 meV per atom in nine of ten, but about one magnetic run in fifty ended in another state."}, "notes": ["A learned potential took the relaxation's first steps, and DFT finished it. No distortion of lower symmetry was looked for, except any that an order of spins or orbitals brings, so the crystal may be unstable against one.", "The hull is built from a list of measured and predicted phases of these elements, in the same method. Most of those were relaxed by a learned potential and then loosely by DFT, which in a few left the potential's cell as it was.", "In our tests the cohesive energies of 22 transition metals missed by 0.4 eV per atom on average, and a compound carries its elements' errors in proportion.", "The states at the Fermi level are averaged over about 0.1 eV.", "A label such as S1 counts that element's sites, in the structure's order.", "The formation energy is relative to fcc Cu, ferromagnetic fcc Ni and orthorhombic S₈.", "Our list of phases has no other structure of this formula, so none was compared."], "caution": "Some of these results are doubtful; see the notes after them.", "values": {"formation_energy_eV_per_atom": -0.379, "energy_above_hull_meV_per_atom": 52, "cohesive_energy_eV_per_atom": 3.93, "band_gap_eV": 0.0, "states_at_fermi_level_per_eV_per_atom": 0.41, "unenhanced_sommerfeld_coefficient_mJ_per_K2_per_mol_of_atoms": 0.96, "density_g_per_cm3": 4.34, "volume_Å3_per_atom": 16.33, "magnetic_order": "ferromagnetic", "kind_of_order_is_decided_in_this_method": false, "net_moment_μB_per_formula_unit": 0.57, "dimensions_of_bonding": 3, "is_polar": false, "nearest_neighbours_Å": {"Cu–S": 2.24, "Ni–S": 2.24}, "neighbours": {"Cu": "4 S at 2.24 Å [CuS₄ tetrahedron]", "Ni": "6 S (3 at 2.24 and 3 at 2.29 Å) [NiS₆ octahedron, angles 83 to 96°]", "S1": "1 Cu at 2.24 Å and 3 Ni at 2.29 Å", "S2": "3 Ni at 2.24 Å"}, "shortest_distances_of_other_pairs_Å": {"Ni–Ni": 3.28, "Cu–Ni": 3.93}, "lowest_mixture_of_other_formulas": [{"formula": "CuNi2S4", "space_group": "Fd-3m", "share_of_atoms": 0.538, "formation_energy_eV_per_atom": -0.431, "structure_is_by_analogy": true}, {"formula": "NiS2", "space_group": "Pa-3", "share_of_atoms": 0.462, "formation_energy_eV_per_atom": -0.429, "structure_is_from": "the Materials Project"}], "energy_above_that_mixture_meV_per_atom": 52}, "structure": {"cell": {"a": 9.47}, "sites": [["Cu", "4a", 0, 0, 0], ["Ni", "16e", 0.3774, 0.3774, 0.3774], ["S", "16e", 0.1364, 0.1364, 0.1364], ["S", "16e", 0.6138, 0.6138, 0.6138]], "relaxed_in": "r²SCAN", "before_relaxation": {"source": "a calculated one from the Alexandria database", "space_group": "F-43m", "cell": {"a": 9.547}, "sites": [["Cu", "4a", 0, 0, 0], ["Ni", "16e", 0.3773, 0.3773, 0.3773], ["S", "16e", 0.1371, 0.1371, 0.1371], ["S", "16e", 0.6125, 0.6125, 0.6125]]}}, "notes_on_the_results": {"notes": ["Through its 4 S, Cu shares corners with 12 Ni. Through its 6 S, Ni shares edges with 6 Ni, and corners with 3 Cu.", "The relaxed crystal is itself among the listed phases, one from Alexandria.", "The magnetic order is undecided, since the lowest states are too close to rank with confidence. DFT often gives a metal weak moments that the real one lacks, so this one's may not be real."]}, "run_times": {"relaxation_and_ground_state": ["The learned potential PET-OMat, first guess at the structure, which DFT may not use (13 atoms): 8 s on 4 vCPUs (AMD EPYC).", "r²SCAN single point, 5 runs (13 atoms): from 10 s (6×6×6 k-mesh, light settings) to 27 s (432 k-points, spin-polarised) on 4 vCPUs (AMD EPYC), summing to 84 s.", "r²SCAN single point, 4 runs (spin-polarised, light settings): from 26 s (13 atoms, 6×6×6 k-mesh) to 51 s (26 atoms, 108 k-points) on 16 vCPUs (AMD EPYC), summing to 2.6 min.", "r²SCAN relaxation (13 atoms, 6×6×6 k-mesh, spin-polarised, 5 steps): 13 s on 16 vCPUs (AMD EPYC).", "r²SCAN single point with band energies (13 atoms, 432 k-points, bands at 45 k-points, spin-polarised): 18 s on 16 vCPUs (AMD EPYC).", "Together these used 56 vCPU-minutes."]}}